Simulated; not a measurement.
{"formula": "AuSbPo", "space_group": "C2/c", "property": "Mössbauer parameters", "of": {"nucleus": "121Sb"}, "method": {"name": "r²SCAN+rVV10", "program": "dft", "known_error": "These runs use's own PAW data, which differ from the ground state's."}, "notes": ["The parameters are for atoms at rest. Velocities are for the γ ray of 37.13 keV. The coupling is eQVzz, for the ground level's tabulated quadrupole moment Q of −543 mb (Stone, IAEA, INDC(NDS)-0833, 2021).", "Spin–orbit coupling is left out, which can move the gradients at and beside Au, Sb and Po. In our tests it moved some heavy elements' by next to nothing, and Bi's in Bi₂Se₃ by over half.", "Where the asymmetry is near 1, the signs and Vzz's axis say little.", "The remaining notes are on the crystal's structure and ground state.", "Nearly all the compounds of Po from which the hull is built are copies of like elements' compounds, so a missing competing phase is likelier than usual."], "caution": "The crystal's structure or ground state is in some doubt; see the notes after the results.", "values": {"sites": {"Sb": {"isomer_shift_mm_per_s": -2.76, "quadrupole_coupling_mm_per_s": 5.82, "Vzz_1e21_V_per_m2": -13.3, "asymmetry": 0.89, "Vzz_axis": "at 18° to its shortest bond (to Au)"}}}, "structure": {"cell": {"a": 12.273, "b": 4.54, "c": 12.692, "beta": 106.39}, "sites": [["Au", "8f", 0.1237, 0.2287, 0.124], ["Sb", "8f", 0.0283, 0.2213, 0.9047], ["Po", "8f", 0.2006, 0.166, 0.3549]], "relaxed_in": "r²SCAN+rVV10", "starting_structure": "a guess, made by putting other elements into another crystal's structure, with its cell estimated from like compounds, by learned potentials and a fit to DFT's volumes"}, "ground_state": {"method": "r²SCAN+rVV10", "program": "dft", "energy_above_hull_meV_per_atom": 0, "magnetic_order": "none"}, "notes_on_the_results": {"notes": ["By Löwdin's projections in the DFT code, Sb's valence shell holds 1.86 s and 3.25 p electrons, of which the p orbital along the axis of Vzz holds 1.18 electrons, and the two across it 1.03 each on average. These counts move charge from anions to cations, so they compare only between sites with like neighbours, and to about 0.03 electron. In our tests an imbalance of under 0.2 electron followed the gradient poorly. In a few test crystals an s electron was worth about −19 mm/s of shift, and a p electron +1.", "The isomer shift is against InSb, from the density at the nucleus by a straight line that is fitted to the measured shifts of 16 sites. How well it ranks similar crystals hasn't been tested.", "The remaining notes are on the crystal's structure and ground state.", "The ground state's bands, in r²SCAN+rVV10, touch or overlap only slightly, and that functional can close a real gap."]}, "run_times": {"this_property": ["r²SCAN+rVV10 single point with electric field gradients (12 atoms, 588 k-points): 35 s on 16 vCPUs (Intel Xeon).", "r²SCAN+rVV10 single point with electric field gradients on a coarser k-mesh as a check (12 atoms, 288 k-points): 3.9 min on 4 vCPUs (Intel Xeon).", "r²SCAN+rVV10 single point (12 atoms, 135 k-points): 38 s on 16 vCPUs (Intel Xeon).", "Together these used 35 vCPU-minutes."]}}